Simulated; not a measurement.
{"formula": "Bi2(SeO3)3", "space_group": "P2_1/c", "property": "Seebeck coefficient against doping and temperature", "of": {"carriers": "electrons"}, "method": {"name": "Boltzmann equation at a constant relaxation time, on HSE06's bands without spin–orbit coupling, as our own script fitted them to its levels and r²SCAN's", "program": "The DFT code and BoltzTraP2 26.3.1", "known_error": "In our only tests with gaps over 1 eV in r²SCAN, on three oxides and TiCoSb, whose gaps reach 2.2 eV, it fell short of all 14 measured coefficients, typically by a third. Those tests were with spin–orbit coupling. Our checks add no k-points between the lines that a note describes, so a value can occasionally be off by several times what they show, above all where many bands cross near an edge, as in a supercell."}, "notes": ["Each mass is that of one parabolic band with as many electrons and the same conductivity or Seebeck coefficient.", "The values without an axis are for grains of all orientations side by side. In so low a symmetry the axes are the conductivity's principal ones, which are found anew at each doping and temperature.", "While one sign of carrier conducts, the coefficient depends on how the relaxation time changes with energy, and not on its length. The second set of values has scattering in proportion to the density of states, which in doped crystals missed measurements by more, nearly always falling short, and sometimes had the wrong sign.", "The highest power factor is sought among the dopings of 10¹⁷ to 10²¹ per cm³ that give the coefficient the carriers' own sign, and leave the Fermi level within 0.5 eV of the gap.", "Doping only moves the Fermi level in the static crystal's bands, which is crude at 10²¹ per cm³. Phonon drag and polarons are left out, and whether the crystal can be so doped or so heated isn't calculated.", "The remaining notes are on the crystal's structure and ground state.", "With spin–orbit coupling a gap in r²SCAN is usually too narrow, so it needn't be nearer the real one than the gap without."], "caution": "Some of these results are doubtful; see the notes after them.", "structure": {"cell": {"a": 13.543, "b": 4.735, "c": 15.402, "beta": 117.67}, "sites": [["Bi", "4e", 0.1534, 0.1377, 0.3439], ["Bi", "4e", 0.3313, 0.1332, 0.6887], ["Se", "4e", 0.0682, 0.7165, 0.1234], ["Se", "4e", 0.3293, 0.6224, 0.5185], ["Se", "4e", 0.4286, 0.5934, 0.8673], ["O", "4e", 0.0452, 0.6505, 0.7181], ["O", "4e", 0.057, 0.0506, 0.4326], ["O", "4e", 0.1567, 0.0551, 0.6827], ["O", "4e", 0.2131, 0.7039, 0.4109], ["O", "4e", 0.288, 0.6789, 0.6061], ["O", "4e", 0.2976, 0.0359, 0.293], ["O", "4e", 0.3179, 0.2377, 0.0102], ["O", "4e", 0.4127, 0.5573, 0.3395], ["O", "4e", 0.4892, 0.0337, 0.3003]], "relaxed_in": "r²SCAN", "starting_structure": "a measured one from the Crystallography Open Database"}, "values": {"net_doping_per_cm3": [1e+18, 1e+19, 1e+20, 1e+21], "seebeck_coefficient_microvolt_per_K": {"300 K": [-635, -436, -240, -59], "600 K": [-700, -502, -304, -114], "900 K": [-740, -542, -344, -151]}, "seebeck_coefficient_with_scattering_by_density_of_states_microvolt_per_K": {"300 K": [-604, -406, -212, -30], "600 K": [-674, -475, -278, -91], "900 K": [-716, -518, -320, -130]}, "seebeck_coefficient_by_axis_microvolt_per_K": {"best conducting": {"300 K": [-632, -433, -236, -42], "600 K": [-687, -489, -290, -96], "900 K": [-724, -526, -327, -133]}, "second": {"300 K": [-640, -442, -251, -91], "600 K": [-727, -529, -332, -141], "900 K": [-763, -565, -366, -170]}, "third": {"300 K": [-644, -446, -248, -81], "600 K": [-718, -519, -323, null], "900 K": [null, null, null, null]}}, "conductivity_over_relaxation_time_1e18_per_ohm_m_s": {"300 K": [0.019, 0.18, 1.8, 13], "600 K": [0.013, 0.13, 1.3, 9.9], "900 K": [0.01, 0.1, 0.99, 8.3]}, "conductivity_over_relaxation_time_by_axis_1e18_per_ohm_m_s": {"best conducting": {"300 K": [0.039, 0.39, 3.8, 24], "600 K": [0.026, 0.26, 2.5, 18], "900 K": [0.019, 0.18, 1.8, 14]}, "second": {"300 K": [0.012, 0.12, 1.1, 10], "600 K": [0.0097, 0.097, 0.96, 8.7], "900 K": [0.0084, 0.084, 0.84, 7.7]}, "third": {"300 K": [0.005, 0.049, 0.48, 3.3], "600 K": [0.0038, 0.038, 0.37, null], "900 K": [null, null, null, null]}}, "fermi_level_above_the_conduction_band_bottom_eV": {"300 K": [-0.14, -0.08, -0.01, 0.09], "600 K": [-0.33, -0.21, -0.08, 0.07], "900 K": [-0.53, -0.35, -0.17, 0.03]}, "conductivity_mass_in_electron_masses": {"300 K": [1.5, 1.5, 1.6, 2.2], "600 K": [2.1, 2.2, 2.2, 2.8], "900 K": [2.8, 2.8, 2.9, 3.4]}, "seebeck_mass_in_electron_masses": {"300 K": [3.0, 3.0, 2.9, 2.0], "600 K": [2.5, 2.5, 2.4, 2.1], "900 K": [2.2, 2.2, 2.2, 2.1]}, "highest_power_factor_over_relaxation_time_1e10_W_per_m_K2_s": {"300 K": 11, "600 K": 16, "900 K": 20}, "doping_at_that_power_factor_per_cm3": {"300 K": 2e+20, "600 K": 4e+20, "900 K": 6e+20}, "seebeck_coefficient_at_that_power_factor_microvolt_per_K": {"300 K": -180, "600 K": -187, "900 K": -188}, "gap_of_these_bands_eV": 4.77}, "ground_state": {"method": "r²SCAN", "program": "dft", "energy_above_hull_meV_per_atom": 0, "magnetic_order": "none"}, "notes_on_the_results": {"notes": ["The bands are r²SCAN's, corrected by a fit to HSE06's own levels at 35 k-points. Near the edges the fit misses a point that is left out of it by about 3 meV, on average.", "The bands have a gap of 4.77 eV, against a gap of 3.99 eV in r²SCAN.", "These bands leave out spin–orbit coupling, which in so large a cell could need more than the 108 GiB of memory that we gave a run. It would change the coefficient wherever it splits or moves a band's edge. In the DFT code's r²SCAN, the bands have a gap of 3.25 eV with it, and a gap of 3.98 eV without.", "The sums count the calculated bands' states within 1.2 eV of the band edges, with BoltzTraP2's limit on the Fermi function's argument (fd._FD_XMAX) set to 60. For the second set, our script finds the mean squared velocity at each energy in bins of 0.005 meV, on up to eight randomly shifted k-meshes.", "BoltzTraP2 interpolated the bands from 514 k-points that symmetry leaves distinct, and misses further points near the edges by about 3 meV. The crystal's lattice planes lie up to 13.6 Å apart, so each k-point near a band edge was put on a line of 16 across the zone, at right angles to those planes. As a check, the sums were repeated with lines of half as many, and with a Fourier series that is smoother from one line to the next, each time with other random shifts. That changes the given tables of Seebeck coefficients and conductivities by 5% or less, with a coefficient's size taken as at least 86 μV/K and at most 500. Any that it changes by over 5%, or doesn't give, is null, as is an axis's coefficient wherever its conductivity is. So is any mass or power factor that rests on one, or itself changes by over 10%, or whose best doping isn't settled.", "The remaining notes are on the crystal's structure and ground state.", "The ground state's band edges weren't searched for again with spin–orbit coupling, so its gap with that may be too wide.", "Without spin–orbit coupling, a wide gap in r²SCAN of an oxide of Bi is typically within about 10% of the measured edge of absorption."]}, "run_times": {"this_property": ["r²SCAN single point with band energies, 7 runs (56 atoms, 15 k-points): from 16 s (bands at 5 k-points) to 78 s (bands at 51 k-points) on 16 vCPUs (Intel Xeon), summing to 4.1 min.", "Gaussian-process model of a hybrid's correction to the bands, 3 runs: 1 to 3 s each on 4 vCPUs, summing to 6 s.", "HSE06 single point with band energies, 5 runs (56 atoms, 8 k-points, bands at 6 k-points, light settings): 65 to 84 s each on 32 vCPUs (Intel Xeon), summing to 6.3 min.", "r²SCAN single point with band energies, 8 runs (56 atoms, 15 k-points): from 48 s (bands at 54 k-points) to 5.2 min (bands at 53 k-points) on 16 vCPUs (Intel Xeon), summing to 16 min.", "BoltzTraP2, band interpolation and Boltzmann transport, 3 runs (56 atoms, 42 bands): from 21 s to 41 s (both of those: 514 irreducible k-points) on 4 vCPUs (AMD EPYC), summing to 88 s.", "Together these used 8.9 vCPU-hours."]}}